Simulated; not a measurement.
{"formula": "WSe2", "space_group": "P-6m2", "property": "Seebeck coefficient against doping and temperature", "of": {"carriers": "holes"}, "method": {"name": "Boltzmann equation at a constant relaxation time, on HSE06's bands with spin–orbit coupling, as our own script fitted them to its levels and r²SCAN's", "program": "The DFT code and BoltzTraP2 26.3.1", "known_error": "In our only tests with gaps over 1 eV in r²SCAN, on three oxides and TiCoSb, whose gaps reach 2.2 eV, it fell short of all 14 measured coefficients, typically by a third. Our checks add no k-points between the lines that a note describes, so a value can occasionally be off by several times what they show, above all where many bands cross near an edge, as in a supercell."}, "notes": ["Each mass is that of one parabolic band with as many holes and the same conductivity or Seebeck coefficient.", "The values without an axis are for grains of all orientations side by side.", "While one sign of carrier conducts, the coefficient depends on how the relaxation time changes with energy, and not on its length. The second set of values has scattering in proportion to the density of states, which in doped crystals missed measurements by more, nearly always falling short, and sometimes had the wrong sign.", "The highest power factor is sought among the dopings of 10¹⁷ to 10²¹ per cm³ that give the coefficient the carriers' own sign, and leave the Fermi level within 0.5 eV of the gap.", "Doping only moves the Fermi level in the static crystal's bands, which is crude at 10²¹ per cm³. Phonon drag and polarons are left out, and whether the crystal can be so doped or so heated isn't calculated.", "The remaining notes are on the crystal's structure and ground state.", "The gap in r²SCAN+rVV10 is typically 20 to 30% too narrow, by our tests.", "With spin–orbit coupling a gap in r²SCAN+rVV10 is usually too narrow, so it needn't be nearer the real one than the gap without."], "structure": {"cell": {"a": 3.303, "c": 26.503}, "sites": [["W", "1a", 0, 0, 0], ["W", "1d", "1/3", "2/3", 0.5], ["W", "2g", 0, 0, 0.2517], ["Se", "2g", 0, 0, 0.4372], ["Se", "2h", "1/3", "2/3", 0.0628], ["Se", "2i", "2/3", "1/3", 0.1889], ["Se", "2i", "2/3", "1/3", 0.3145]], "relaxed_in": "r²SCAN+rVV10", "starting_structure": "a calculated one from the Open Quantum Materials Database"}, "values": {"net_doping_per_cm3": [1e+18, 1e+19, 1e+20, 1e+21], "seebeck_coefficient_microvolt_per_K": {"300 K": [508, 317, 161, 33], "600 K": [623, 426, 235, 67], "900 K": [670, 473, 277, 98]}, "seebeck_coefficient_with_scattering_by_density_of_states_microvolt_per_K": {"300 K": [420, 229, 95, 19], "600 K": [546, 351, 178, 42], "900 K": [611, 415, 226, 62]}, "seebeck_coefficient_by_axis_microvolt_per_K": {"a": {"300 K": [523, 330, 164, 34], "600 K": [626, 428, 235, 66], "900 K": [670, 473, 276, 95]}, "c": {"300 K": [431, 239, 130, null], "600 K": [599, 404, 236, null], "900 K": [675, 480, null, null]}}, "conductivity_over_relaxation_time_1e18_per_ohm_m_s": {"300 K": [0.034, 0.34, 3.5, 35], "600 K": [0.036, 0.36, 3.6, 34], "900 K": [0.035, 0.35, 3.5, 33]}, "conductivity_over_relaxation_time_by_axis_1e18_per_ohm_m_s": {"a": {"300 K": [0.043, 0.44, 4.8, 48], "600 K": [0.048, 0.48, 5.0, 46], "900 K": [0.048, 0.48, 4.8, 44]}, "c": {"300 K": [0.016, 0.15, 0.83, null], "600 K": [0.011, 0.1, 0.95, null], "900 K": [0.01, 0.1, null, null]}}, "undoped_seebeck_coefficient_microvolt_per_K": {"600 K": -132, "900 K": null}, "undoped_seebeck_coefficient_with_scattering_by_density_of_states_microvolt_per_K": {"600 K": -31, "900 K": 115}, "undoped_seebeck_coefficient_by_axis_microvolt_per_K": {"a": {"600 K": -25, "900 K": 10}, "c": {"600 K": -656, "900 K": null}}, "undoped_conductivity_over_relaxation_time_1e18_per_ohm_m_s": {"600 K": 7.4e-06, "900 K": 0.0015}, "undoped_conductivity_over_relaxation_time_by_axis_1e18_per_ohm_m_s": {"a": {"600 K": 9.2e-06, "900 K": 0.0019}, "c": {"600 K": 3.8e-06, "900 K": null}}, "undoped_carriers_of_each_sign_per_cm3": {"600 K": 94000000000000.0, "900 K": 2e+16}, "fermi_level_below_the_valence_band_top_eV": {"300 K": [-0.08, -0.02, 0.07, 0.28], "600 K": [-0.22, -0.1, 0.03, 0.28], "900 K": [-0.39, -0.21, -0.02, 0.26]}, "conductivity_mass_in_electron_masses": {"300 K": [0.82, 0.82, 0.81, 0.8], "600 K": [0.79, 0.79, 0.78, 0.82], "900 K": [0.8, 0.8, 0.79, 0.86]}, "seebeck_mass_in_electron_masses": {"300 K": [1.1, 1.2, 1.5, 1.1], "600 K": [1.4, 1.4, 1.4, 1.2], "900 K": [1.3, 1.3, 1.3, 1.2]}, "highest_power_factor_over_relaxation_time_1e10_W_per_m_K2_s": {"300 K": 11, "600 K": 25, "900 K": 38}, "doping_at_that_power_factor_per_cm3": {"300 K": 2e+20, "600 K": 3e+20, "900 K": 4e+20}, "seebeck_coefficient_at_that_power_factor_microvolt_per_K": {"300 K": 118, "600 K": 151, "900 K": 162}, "gap_of_these_bands_eV": 1.42}, "ground_state": {"method": "r²SCAN+rVV10", "program": "dft", "energy_above_hull_meV_per_atom": 5, "magnetic_order": "none"}, "notes_on_the_results": {"notes": ["The bands are r²SCAN's, corrected by a fit to HSE06's own levels at 35 k-points. Near the edges the fit misses a point that is left out of it by about 8 meV, on average.", "The bands have a gap of 1.42 eV, against a gap of 1.09 eV in r²SCAN with spin–orbit coupling.", "The sums count the calculated bands' states within 1.2 eV of the band edges, with BoltzTraP2's limit on the Fermi function's argument (fd._FD_XMAX) set to 60. For the second set, our script finds the mean squared velocity at each energy in bins of 0.005 meV, on up to eight randomly shifted k-meshes.", "BoltzTraP2 interpolated the bands from 229 k-points that symmetry leaves distinct, and misses further points near the edges by about 1 meV. The crystal's lattice planes lie up to 26.5 Å apart, so each k-point near a band edge was put on a line of 16 across the zone, at right angles to those planes. As a check, the sums were repeated with lines of half as many, and with a Fourier series that is smoother from one line to the next, each time with other random shifts. That changes the given tables of Seebeck coefficients and conductivities by 5% or less, with a coefficient's size taken as at least 86 μV/K and at most 500. Any that it changes by over 5%, or doesn't give, is null, as is an axis's coefficient wherever its conductivity is. So is any mass or power factor that rests on one, or itself changes by over 10%, or whose best doping isn't settled.", "The undoped values hang on the gap, and the coefficient above all on the assumption that electrons and holes have the same relaxation time. At 600 and 900 K they hold only for a perfect crystal, since a real one's defects can outnumber so few carriers. At 300 K so few carriers cross the gap that they aren't given.", "The remaining notes are on the crystal's structure and ground state.", "The crystal lies 5 meV per atom above another structure of this formula, a measured one (COD 9012193) in space group P6_3/mmc."]}, "run_times": {"this_property": ["r²SCAN single point, 2 runs (12 atoms): 8 s (49 k-points) and 29 s (242 k-points) on 4 vCPUs (AMD EPYC).", "r²SCAN single point with band energies, 2 runs (12 atoms, 49 k-points): 18 s (bands at 18 k-points) and 31 s (bands at 47 k-points) on 4 vCPUs (AMD EPYC).", "r²SCAN+SOC single point with band energies, 3 runs (12 atoms, 49 k-points): from 9 s (bands at 10 k-points) to 26 s (bands at 61 k-points) on 16 vCPUs (AMD EPYC), summing to 50 s.", "r²SCAN+SOC single point with band energies, 2 runs (12 atoms, 49 k-points): 45 s (bands at 3 k-points) and 71 s (bands at 5 k-points) on 4 vCPUs (Intel Xeon).", "Gaussian-process model of a hybrid's correction to the bands, 3 runs: 1 to 2 s each on 4 vCPUs (AMD EPYC), summing to 4 s.", "HSE06+SOC single point with band energies, 5 runs (12 atoms, 25 k-points, bands at 6 k-points, light settings): 3.4 to 5.7 min each on 32 vCPUs (Intel Xeon), summing to 20 min.", "r²SCAN+SOC single point with band energies, 3 runs (12 atoms, 49 k-points): from 29 s to 39 s (both of those: bands at 56 k-points) on 16 vCPUs (Intel Xeon), summing to 1.8 min.", "BoltzTraP2, band interpolation and Boltzmann transport, 3 runs (12 atoms, 22 bands): from 39 s (129 irreducible k-points) to 1.9 min (229 irreducible k-points) on 4 vCPUs (AMD EPYC), summing to 4.3 min.", "Together these used 12 vCPU-hours."]}}